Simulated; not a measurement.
{"formula": "BiPd2Te2", "space_group": "P6_3/mmc", "property": "band gap", "method": {"name": "HSE06, without phonons or spin–orbit coupling, but for the values that name the coupling", "program": "dft", "known_error": "In our tests HSE06 closed several narrow gaps, of up to 0.3 eV, and an optical one of 0.75 eV. A zero can also be false where the real crystal has a lower symmetry."}, "notes": ["The calculation keeps the crystal's symmetry, so it could miss a gap that needs orbitals or charges to order, or atoms to pair."], "values": {"band_gap_eV": 0.0, "band_gap_with_spin_orbit_eV": 0.0}, "structure": {"cell": {"a": 4.19, "c": 15.664}, "sites": [["Bi", "2c", "1/3", "2/3", 0.25], ["Pd", "4e", 0, 0, 0.1571], ["Te", "4f", "1/3", "2/3", 0.5794]], "relaxed_in": "r²SCAN+rVV10", "starting_structure": "a calculated one from the Alexandria database"}, "ground_state": {"method": "r²SCAN+rVV10", "program": "dft", "energy_above_hull_meV_per_atom": 30, "band_gap_eV": 0.0, "band_gap_with_spin_orbit_eV": 0.0, "magnetic_order": "none"}, "notes_on_the_results": {"notes": ["When HSE06 is made self-consistent with spin–orbit coupling, there is still no gap."]}, "run_times": {"this_property": ["HSE06 single point with band energies (10 atoms, 98 k-points, bands at 4 k-points): 61 s on 16 vCPUs (AMD EPYC).", "HSE06 single point (10 atoms, 98 k-points): 34 s on 16 vCPUs (AMD EPYC).", "r²SCAN+SOC single point with band energies (10 atoms, 192 k-points, with a search for the band edges over many further k-points): 34 s on 4 vCPUs (Intel Xeon 6975P-C).", "HSE06+SOC single point with band energies (10 atoms, 98 k-points, bands at 2 k-points): 3.8 min on 32 vCPUs (AMD EPYC).", "r²SCAN single point, 2 runs (10 atoms): 14 s (72 k-points) and 74 s (576 k-points) on 4 vCPUs (Intel Xeon).", "r²SCAN single point with band energies (10 atoms, 300 k-points, bands at 108 k-points): 29 s on 4 vCPUs (Intel Xeon 6975P-C).", "Together these used 2.6 vCPU-hours."]}}